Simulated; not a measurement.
{"formula": "Ra2Ca2P2O", "space_group": "I4/mmm", "property": "spin–orbit splittings at the band edges", "method": {"name": "r²SCAN with spin–orbit coupling", "program": "dft", "known_error": "In our tests on 11 semiconductors with no atom heavier than tellurium, r²SCAN's split-off energies were typically 5% under the measured ones (in Carrier and Wei, arXiv:cond-mat/0403409), while its gaps are usually too narrow, and its spin splittings have had only one test against measurement (Sakano et al., arXiv:1205.3005)."}, "notes": ["The bands, and so the gap, were made self-consistent with spin–orbit coupling, with no atom moved.", "The crystal has an inversion, which with time reversal keeps every level twofold, so no band's spins are split.", "Coordinates of k are in the reciprocal axes of the conventional cell.", "The remaining notes are on the crystal's structure and ground state.", "Nearly all the compounds of Ra from which the hull is built are copies of like elements' compounds, so a missing competing phase is likelier than usual."], "caution": "The crystal's structure or ground state is in some doubt; see the notes after the results.", "structure": {"cell": {"a": 4.671, "c": 17.073}, "sites": [["Ra", "4e", 0, 0, 0.1705], ["Ca", "4c", 0, 0.5, 0], ["P", "4e", 0, 0, 0.3799], ["O", "2a", 0, 0, 0]], "relaxed_in": "r²SCAN+rVV10", "starting_structure": "a guess, made by putting other elements into another crystal's structure, with its cell estimated from like compounds, by learned potentials and a fit to DFT's volumes"}, "values": {"r²SCAN_gap_without_the_coupling_eV": 0.84, "r²SCAN_gap_with_the_coupling_eV": 0.75, "valence_top_at": "zone-boundary point k = (0, 0, 1)", "conduction_bottom_at": "zone-boundary point k = (0, 0, 1)", "valence_spin_splitting_meV": 0, "valence_spin_splitting_coefficient_α_eV_Å": 0, "conduction_spin_splitting_meV": 0, "conduction_spin_splitting_coefficient_α_eV_Å": 0}, "ground_state": {"method": "r²SCAN+rVV10", "program": "dft", "energy_above_hull_meV_per_atom": 0, "magnetic_order": "none"}, "notes_on_the_results": {"notes": ["Without the coupling, neither edge is a threefold level that lies clear of the other bands, so no split-off energy is given.", "The remaining notes are on the crystal's structure and ground state.", "At its size, the gap in r²SCAN+rVV10 is typically 20 to 40% too narrow, by our tests, and can be under half the real one."]}, "run_times": {"this_property": ["r²SCAN single point, 2 runs (7 atoms): 8 s (75 k-points) and 21 s (243 k-points) on 4 vCPUs (Intel Xeon).", "r²SCAN single point with band energies, 2 runs (7 atoms, 147 k-points): 4 s (bands at 3 k-points) and 18 s (bands at 66 k-points) on 4 vCPUs.", "r²SCAN+SOC single point with band energies (7 atoms, 72 k-points, with a search for the band edges over many further k-points): 43 s on 16 vCPUs (Intel Xeon).", "Together these used 15 vCPU-minutes."]}}